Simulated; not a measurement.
{"formula": "MgBeSi2P4", "space_group": "I-4", "property": "point defect", "of": {"defect": "Si vacancy", "site": ["Si", "2d", 0, 0.5, 0.75]}, "method": {"name": "r²SCAN supercell at one k-point, searched from several starting structures in PBEsol, corrected for its size, and set against HSE06's band edges", "program": "VASP 6.6.1, with our DFT code for the band edges and the permittivity, and pydefect 0.10.1 for the correction", "known_error": "This sort of defect wasn't checked systematically, but donors' levels deeper than 0.1 eV were 0.4 eV from measured ones on average, and anion vacancies' 0.6 eV; formation energies were 0.5 eV off for Schottky and Frenkel pairs, nearly all in halides, and a like calculation of neutral oxygen vacancies was 0.8 eV off."}, "notes": ["At a charge of −2 or above, the vacancy's holes can bond the anions around it in many ways. So further starting structures brought those anions together, or moved one towards the empty site. The most promising new structures, if any, were also relaxed in r²SCAN, and count where it finds them clearly lower. A still lower one isn't ruled out.", "The remaining notes are on the crystal's structure and ground state.", "The gap in r²SCAN is typically 20 to 30% too narrow, by our tests."], "caution": "Some of these results are doubtful; see the notes after them.", "structure": {"cell": {"a": 5.368, "c": 10.417}, "sites": [["Mg", "2a", 0, 0, 0], ["Be", "2c", 0, 0.5, 0.25], ["Si", "2b", 0, 0, 0.5], ["Si", "2d", 0, 0.5, 0.75], ["P", "8g", 0.2288, 0.2354, 0.3657]], "relaxed_in": "r²SCAN", "starting_structure": "a calculated one from the Open Quantum Materials Database"}, "values": {"host_band_gap_eV": 1.98, "stable_charges": [2, 1, 0], "transition_levels": [{"charges": "+2/+1", "above_valence_band_eV": 0.5, "below_conduction_band_eV": 1.47}, {"charges": "+1/0", "above_valence_band_eV": 0.67, "below_conduction_band_eV": 1.31}], "formation_energy_with_fermi_level_at_valence_band_top_eV": {"+2": 0.85, "+1": 1.35, "0": 2.02, "-1": 4.15, "-2": 6.43, "-3": 8.8}, "formation_energy_with_fermi_level_in_mid_gap_eV": 2.02, "growth_for_these_energies": {"favours_the_defect": "most", "chemical_potentials_from_elements_at_0_K_eV": {"Si": -0.48}, "in_equilibrium_with": ["the phases into which the crystal would decompose, in its place", "solid MgSiP₂ from the Materials Project", "solid Mg₃P₂ from the Materials Project", "solid MgP₄ from the Materials Project"]}, "opposite_growth": {"chemical_potentials_from_elements_at_0_K_eV": {"Si": 0.0}, "in_equilibrium_with": ["the phases into which the crystal would decompose, in its place", "elemental Si"], "adds_to_formation_energy_eV": 0.48}, "unpaired_electrons": {"+2": 0, "+1": 1, "0": 0}, "capture_of_a_carrier": {"charge_before": 1, "captures": "electron", "zero_phonon_line_eV": 1.31, "relaxation_energy_eV": 0.37, "mean_phonon_energy_meV": 37, "huang_rhys_factor": 10.1, "classical_barrier_to_nonradiative_capture_eV": 0.59, "emission_peak_if_radiative_eV": 0.93, "emission_width_at_300_K_eV": 0.35}}, "ground_state": {"method": "r²SCAN", "program": "our DFT code", "energy_above_hull_meV_per_atom": 54, "magnetic_order": "none"}, "notes_on_the_results": {"notes": ["Charges from +2 to −4 were calculated, in a supercell of 48 atoms whose images lie 10.0 Å apart. There, at one mean-value k-point, away from Γ, VASP relaxed 43 defect structures with PBEsol, and then, with r²SCAN, the best at each charge that the defect held. A relaxation stops, often at its first step in the second functional, once it is predicted to gain under 4 meV more in the first or 8 meV in the second, and that gain is counted. One that runs out of steps may have up to 50 meV left. The size correction (after Kumagai and Oba) uses a static permittivity of 10.1 to 10.4 by axis. Of two sites it is on the one that is lowest at a charge of −4, by 0.39 eV in PBEsol. Its other charges were started only there, and on another site its levels may differ.", "Aligned by the mean electrostatic potential, HSE06's valence-band top lies 0.33 eV below r²SCAN's, and its conduction-band bottom 0.07 eV above r²SCAN's, whose gap is 1.58 eV with the supercell's settings. Unless it is said below, a deep level stays put while those edges move, so its depth changes by that edge's shift.", "No negative state was found to be stable in the gap (though the crossing (0/−1) lies only 0.15 eV inside the conduction band).", "At a charge of 0, one P atom nearby moves 2.3 Å, into the empty site, and then has 3 P at 2.22 to 2.26 Å. At a charge of +1, with one unpaired electron and 32% of the atoms' spin on one Si, one P atom nearby moves 2.3 Å, into the empty site, and then has 3 P at 2.20 to 2.26 Å. At a charge of +2, one P atom nearby moves 2.2 Å, into the empty site, and then has 3 P at 2.21 to 2.26 Å.", "At a charge of −2 it or the atoms near it can rearrange, but the best such structure that was found misses being stable by 0.45 eV where it comes nearest: one P atom nearby moves 2.1 Å, into the empty site, and then has 2 P at 2.18 Å and 1 Mg at 2.56 Å.", "These energies put the crystal 54 meV per atom above its competing phases of other formulas, so it is taken as level with them, which narrows the chemical potentials' range or fixes them.", "At a charge of +1 the defect can capture an electron from the conduction-band bottom, which frees 1.31 eV. The atoms then move, by 1.6 amu^½ Å in mass-weighted distance, and give 0.37 eV to phonons, so the emission peaks at 0.93 eV. Of that relaxation, 0.04 eV is the correction for the cell's size, mostly for the ions' polarisation beyond it. The motion and its forces are only those within the cell. By the forces that set off that motion, the phonons' mean energy is 37 meV, and so the Huang–Rhys factor is 10. That makes the band 0.27 eV wide at half its height in the cold, and 0.35 eV at 300 K. The two states' parabolas cross 0.59 eV up, which is the classical barrier to capture without light. Any error in HSE06's gap passes into these energies. Stiff modes rule the phonons' mean energy, so the Huang–Rhys factor is a lower bound. In our tests in GaN, this method's emission peaks were 0.15 to 0.9 eV too low.", "With the Fermi level at the valence-band top, the formation energy is 11.25 eV at a charge of −4. By these runs that charge is never stable, and in a larger cell the defect may not keep it.", "No growth is in equilibrium with so unstable a crystal. Its own atoms' chemical potentials are on average 0.05 eV higher than those that are used, and one element's may be many times that, which would shift the formation energies, but not the levels.", "The size correction reaches 2.5 eV, so the energy at a charge of −3 is less sure. The charge +1 is stable by only 0.08 eV, which is within this method's error, so it may not be stable at all. At a charge of 0, +1 and +2 it has in effect become P on Si's site beside a vacancy of P. No barrier to that change was calculated, so a plain vacancy may persist, with other levels. Only the nearest neighbours are listed, so longer bonds may be left out."]}, "run_times": {"this_property": ["Our DFT code, r²SCAN single point (8 atoms, 75 k-points): 4 s on 4 vCPUs (Intel Xeon 6975P-C).", "Our DFT code, HSE06 single point with band energies (8 atoms, 75 k-points, bands at 4 k-points): 44 s on 16 vCPUs (Intel Xeon).", "Our DFT code, r²SCAN single point with band energies (8 atoms, 128 k-points, bands at 4 k-points): 4 s on 4 vCPUs (AMD EPYC 9R45).", "Our DFT code, r²SCAN DFPT Γ-point phonons, permittivity and Born charges with their ground state (8 atoms, 5×5×5 k-mesh, further k-points of its own for the field's response): 52 s on 4 vCPUs (Intel Xeon 6975P-C).", "pydefect, finite-size charge corrections, 41 runs: 1 to 3 s each on 4 vCPUs (AMD EPYC), summing to 89 s.", "Its runs, timed or not, include those on the perfect crystal, and any on an element, but not those behind its hull of competing phases."]}}